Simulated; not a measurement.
{"material": "amorphous Si₆₀B₄₀ at 2.215 g/cm³", "nominal_atomic_percent": {"B": 40.0, "Si": 60.0}, "how_its_cells_were_made": "Learned potentials (NEPs) cooled 6 melts of about 100 atoms (starting temperature 2300 to 2600 K) at 4.9 to 5.7 K/ps, at the stated density. Of several coolings of each, the amorphous one of lowest energy was annealed by the learned potential PET-MAD. The amorphous ones were 6 from NEP89. VASP, in r²SCAN+rVV10 without spin, then relaxed each glass's atoms at 0 K. Springs hindered gas molecules from forming while it was hot. The density is an input. So fast a quench leaves far more dangling bonds than a real film has, and the composition may really crystallise or unmix.", "cells": 6, "density": {"method": "It's an input.", "g_per_cm3": 2.21}, "pressure": {"method": "The static pressure at that density, in r²SCAN+rVV10 by our DFT code.", "known_error": "It was within 1.5 GPa of VASP's in 19 films. It depends on the quench, and isn't a prediction of a deposited film's stress.", "gpa": -4.5}, "thermal_conductivity": {"method": "Calculated by the harmonic theory of Allen and Feldman, in r²SCAN+rVV10 without spin, by our plane-wave PAW DFT code. That relaxed each cell's atoms again at its volume, to 0.003 eV/Å, and found its force constants by perturbation theory, at 500 eV and the k-point (¼, ¼, ¼). They were interpolated to 4×4×4 wavevectors. The long-ranged forces of the Born charges are left out in every cell, where the filled and empty levels at that k-point, which may be a defect's, lie within 0.5 eV, and the levels there are smeared by 0.05 eV. A mode's diffusivity sums its couplings to the others by the heat flux, and we gave that sum's delta function a Gaussian's standard deviation of 1.2 to 1.3 meV, which is four spacings of the lower half of the modes. The modes have Bose–Einstein statistics, and the structure is frozen at every temperature. Anharmonicity, the long free paths of sound waves, any electrons' heat and a film's interfaces are left out.", "known_error": "It failed its check, and can read far too low. For 17 films of silicon nitride, silicon and carbon at room temperature, it gave a median 0.7 of the measured value, and 0.4 to 1.0 for eight in ten. It told them apart no better than one constant does. Hydrogenated silicon came out at a third of the measured value, and a bulk diamond-like carbon at under a tenth. Three carbon films read 0.8 to 1.5 at room temperature, and 0.4 to 0.9 at 100 K.", "numerical_tests": "In tests on ten networks' cells, more k-points moved the value at 300 K by 1% or less, and the Born charges' forces by up to 3%. Twice the atoms raised silicon's by 11%. VASP's force constants, with our own sum, agreed within about 1% in one cell.", "cautions": ["Some of these results are doubtful; see the notes after them."], "at_300_k_w_per_m_k": 0.724, "its_standard_error_over_the_cells": 0.02, "by_cell_at_300_k_w_per_m_k": {"1": 0.692, "2": 0.772, "3": 0.664, "4": 0.713, "5": 0.733, "6": 0.773}, "thermal_diffusivity_at_300_k_mm2_per_s": 0.39, "by_temperature_w_per_m_k": {"100 K": 0.406, "150 K": 0.553, "200 K": 0.639, "250 K": 0.691, "300 K": 0.724, "400 K": 0.761, "500 K": 0.78, "600 K": 0.791}, "notes_on_the_results": {"cautions": ["In cells 2 and 4, halving or doubling the Gaussian changes the value at 300 K by 10 to 12%.", "In every cell, halving or doubling the Gaussian changes the value at 100 K by 16 to 21%."]}}, "minimum_thermal_conductivity": {"method": "Cahill and Pohl's formula, for comparison, with the speeds of sound from Voigt's averages of VASP's r²SCAN+rVV10 elastic constants. For those a learned potential proposed how the ions follow a strain.", "known_error": "For 17 films, the value at 300 K was a median 0.75 of the measured one, and 0.55 to 1.5 for eight in ten. It told them apart no better than one constant does.", "longitudinal_and_transverse_speeds_km_per_s": [8.32, 5.04], "at_300_k_w_per_m_k": 1.3, "at_high_temperature_w_per_m_k": 1.6}, "thermodynamics": {"method": "Our harmonic sums over the same r²SCAN+rVV10 modes of our DFT code, at constant volume.", "known_error": "They weren't checked against measurements. They leave out anharmonicity, expansion, the glass transition and the configurational entropy.", "heat_capacity_j_per_g_k": {"100 K": 0.284, "150 K": 0.478, "200 K": 0.632, "250 K": 0.749, "300 K": 0.837, "400 K": 0.953, "500 K": 1.02, "600 K": 1.06}, "vibrational_entropy_at_300_k_j_per_k_and_mole_of_atoms": 16.0, "zero_point_energy_mev_per_atom": 78.2}, "vibrations": {"method": "Our sums over the same harmonic r²SCAN+rVV10 modes and Allen–Feldman diffusivities of our DFT code, with the cells pooled. A participation ratio is 1 where all atoms share a mode's energy equally.", "known_error": "They weren't checked against measurements. In four cells of various glasses, VASP's wavenumbers agreed within about 5 cm⁻¹ (root mean square). So small a cell describes the lowest band poorly, and overstates a localised mode's participation ratio.", "columns": ["per cent of the modes", "their mean diffusivity in mm²/s", "per cent of the conductivity at 300 K", "their mean participation ratio at Γ"], "by_wavenumber_per_cm": {"0 to 100": [2.3, 2.136, 17.2, 0.28], "100 to 200": [17.6, 0.602, 36.6, 0.38], "200 to 300": [15.4, 0.462, 22.9, 0.39], "300 to 400": [17.2, 0.311, 15.3, 0.4], "400 to 500": [17.4, 0.153, 6.7, 0.31], "500 to 600": [8.0, 0.044, 0.8, 0.16], "600 to 700": [7.0, 0.029, 0.3, 0.12], "700 to 800": [6.3, 0.019, 0.2, 0.1], "800 to 900": [5.7, 0.013, 0.1, 0.07], "900 to 1000": [2.3, 0.006, 0.0, 0.05], "1000 to 1100": [0.5, 0.003, 0.0, 0.03], "1100 to 1200": [0.3, 0.0, 0.0, 0.02]}}, "run_times": ["r²SCAN+rVV10 relaxation, perturbation theory and Allen–Feldman sums in our DFT code, 6 runs (100 atoms): 494 to 541 s each on 16 vCPUs (AMD EPYC)."]}